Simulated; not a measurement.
{"material": "amorphous Al₂Hf₂O₇ on Ge", "family": "amorphous insulators on silicon, germanium and other cubic channels", "design": {"channel": "Ge", "host": "Hf", "guest": "Al", "share": 0.5, "nitrogen": 0}, "what": "one periodic stack of amorphous Al₂Hf₂O₇ and Ge(001), with two interfaces", "formula": "Al24Hf24Ge88O100", "method": "A stack is periodic, with two abrupt interfaces on Ge(001), and has no native oxide, interlayer, hydrogen or fixed charge. The insulator has just enough extra anions to take the electrons of the faces' cut bonds. The insulator was melted and quenched between the faces by the learned potential PET-MAD, with every mass set to 25 u, under restraints that keep the channel whole, its back bonds free of anions, the anions apart and the film unpolarised. Then r²SCAN relaxed it for up to about eight steps at one k-point, with the channel's inner planes held, and lined up the two sides by the potentials at their atoms. The insulator's edges are medians over 6 cells of the glass alone, which PET-MAD quenched and r²SCAN relaxed. They are from PBE0 with 1/ε∞ of exact exchange, in one snapshot of PET-MAD's zero-point and 300 K vibrations. The channel's edges are HSE06's at r²SCAN's lattice, with the valence edge raised as spin–orbit coupling raises r²SCAN's. The code is our DFT code, but for the channel's lattice and spin–orbit shift and the glass's ε∞, which are VASP's.", "check_against_measurements": {"summary": "This method failed its check, against internal photoemission from one group on 12 channels and photoemission from seven groups on silicon. Between channels, a change in the insulator's conduction edge over the channel's valence edge was 0.68 eV off (root mean square), where 0.5 was allowed and predicting no change gives 0.70. A change of insulator was 0.69 eV off for electrons, against 0.64, and 0.87 for holes, against 0.92. Without silica, both were about twice as far off as predicting no change. Against internal photoemission, the conduction edges of insulators other than silica lay 0.5 eV too low on silicon, on average, and 0.5 eV too high on germanium. Barriers for holes were 0.7 eV too high on average, and Al₂O₃'s and HfO₂'s on silicon 0.9 to 2.3 eV too high. Nine of the alloy channels weren't compared, SiGe among them. The channel's gap, which the barrier for electrons subtracts, is unchecked, as are the density, the permittivity and the bonds.", "properties": {}}, "caveats": ["The potential feels no long-range field, and it sets where the ions near the interface end up, and so the interface's dipole. Melting eight pairs again in r²SCAN moved their mean barriers by up to 0.7 eV, and the standard errors leave that out.", "A stack has a gap if r²SCAN gives it over 0.3 eV at its one k-point. The others are averaged in, and the mean is unsound if they are the majority.", "By our own rule, a cell is partly crystallised if its cations' strongest Bragg peak is over half a perfect crystal's. Glassy ones have 0.15 to 0.4 of it, and some lie between.", "The hybrid's gaps of these glasses can miss those of real films by about 2 eV either way. Silica's is 9.9 eV against a measured 8.9 (Afanas'ev and Stesmans, 2000)."], "against_photoemission": "This very pair wasn't compared. In the check's Al₂O₃ on Ge, the insulator's conduction edge over the channel's valence edge is 0.58 eV above one group's measured value, and the barrier for holes is 0.48 eV above what follows from that group's gap of the insulator. In the check's HfO₂ on Ge, the insulator's conduction edge over the channel's valence edge is 0.52 eV above one group's measured value, and the barrier for holes is within 0.1 eV of what follows from that group's gap of the insulator. In the check's Hf₂La₂O₇ on Ge, the insulator's conduction edge over the channel's valence edge is 0.71 eV above one group's measured value, and the barrier for holes is 0.65 eV below what follows from that group's gap of the insulator. This design may miss by another amount.", "this_stack": {"electron_barrier_ev": 3.564, "hole_barrier_ev": 2.46, "r2scan_gap_at_one_k_point_ev": 0.632}, "mean_of_all_stacks": {"electron_barrier_ev": 3.078, "hole_barrier_ev": 2.946, "percent_with_a_gap": 90.0}, "partly_crystallised": false, "strongest_bragg_peak_of_the_cations": 0.193, "mean_atom_of_the_channel_faces": {"bonds_to_insulator_anions": 2.0, "bonds_to_insulator_cations": 0.0, "bonds_along_the_face": 0.0, "share_with_under_four_bonds": 0.0}, "largest_force_left_ev_angstrom": 0.118, "quench_ps": 13.8, "structure_from_learned_potential": {"lattice_angstrom": [[11.361, 0.0, 0.0], [0.0, 11.361, 0.0], [0.0, 0.0, 32.019]], "sites_fractional": [["Ge", 0.9734, 0.9914, 0.4493], ["Ge", 0.2485, 0.2701, 0.4374], ["Ge", 0.0099, 0.4825, 0.4482], ["Ge", 0.2724, 0.7549, 0.4494], ["Ge", 0.5239, 0.0053, 0.4447], ["Ge", 0.752, 0.2238, 0.448], ["Ge", 0.4708, 0.4661, 0.4467], ["Ge", 0.7648, 0.7841, 0.4428], ["Ge", 0.1188, 0.3808, 0.3926], ["Ge", 0.3741, 0.1202, 0.4035], ["Ge", 0.125, 0.8736, 0.4079], ["Ge", 0.3707, 0.6152, 0.4012], ["Ge", 0.6273, 0.3677, 0.4056], ["Ge", 0.8775, 0.1204, 0.3972], ["Ge", 0.6258, 0.8768, 0.3944], ["Ge", 0.8812, 0.6248, 0.4074], ["Ge", 0.9973, 0.2474, 0.3535], ["Ge", 0.2462, 0.9967, 0.3586], ["Ge", 0.0027, 0.7491, 0.3593], ["Ge", 0.2507, 0.5018, 0.353], ["Ge", 0.5017, 0.2472, 0.3577], ["Ge", 0.7512, 0.0017, 0.3528], ["Ge", 0.4958, 0.7438, 0.356], ["Ge", 0.7504, 0.5013, 0.3602], ["Ge", 0.125, 0.125, 0.3105], ["Ge", 0.375, 0.375, 0.3105], ["Ge", 0.125, 0.625, 0.3105], ["Ge", 0.375, 0.875, 0.3105], ["Ge", 0.625, 0.125, 0.3105], ["Ge", 0.875, 0.375, 0.3105], ["Ge", 0.625, 0.625, 0.3105], ["Ge", 0.875, 0.875, 0.3105], ["Ge", 0.0, 0.0, 0.2661], ["Ge", 0.25, 0.25, 0.2661], ["Ge", 0.0, 0.5, 0.2661], ["Ge", 0.25, 0.75, 0.2661], ["Ge", 0.5, 0.0, 0.2661], ["Ge", 0.75, 0.25, 0.2661], ["Ge", 0.5, 0.5, 0.2661], ["Ge", 0.75, 0.75, 0.2661], ["Ge", 0.125, 0.375, 0.2218], ["Ge", 0.375, 0.125, 0.2218], ["Ge", 0.125, 0.875, 0.2218], ["Ge", 0.375, 0.625, 0.2218], ["Ge", 0.625, 0.375, 0.2218], ["Ge", 0.875, 0.125, 0.2218], ["Ge", 0.625, 0.875, 0.2218], ["Ge", 0.875, 0.625, 0.2218], ["Ge", 0.0, 0.25, 0.1774], ["Ge", 0.25, 0.0, 0.1774], ["Ge", 0.0, 0.75, 0.1774], ["Ge", 0.25, 0.5, 0.1774], ["Ge", 0.5, 0.25, 0.1774], ["Ge", 0.75, 0.0, 0.1774], ["Ge", 0.5, 0.75, 0.1774], ["Ge", 0.75, 0.5, 0.1774], ["Ge", 0.125, 0.125, 0.1331], ["Ge", 0.375, 0.375, 0.1331], ["Ge", 0.125, 0.625, 0.1331], ["Ge", 0.375, 0.875, 0.1331], ["Ge", 0.625, 0.125, 0.1331], ["Ge", 0.875, 0.375, 0.1331], ["Ge", 0.625, 0.625, 0.1331], ["Ge", 0.875, 0.875, 0.1331], ["Ge", 0.9965, 0.0087, 0.0906], ["Ge", 0.2554, 0.2503, 0.087], ["Ge", 0.9973, 0.5029, 0.0867], ["Ge", 0.2569, 0.7413, 0.0897], ["Ge", 0.5019, 0.0046, 0.0881], ["Ge", 0.741, 0.2626, 0.0861], ["Ge", 0.4981, 0.5041, 0.0864], ["Ge", 0.7513, 0.7473, 0.0921], ["Ge", 0.1367, 0.3885, 0.0445], ["Ge", 0.3903, 0.1351, 0.04], ["Ge", 0.135, 0.8805, 0.0543], ["Ge", 0.3785, 0.6276, 0.0388], ["Ge", 0.6248, 0.3988, 0.0366], ["Ge", 0.8752, 0.1403, 0.0464], ["Ge", 0.6395, 0.8793, 0.0502], ["Ge", 0.8684, 0.6351, 0.044], ["Ge", 0.0242, 0.2447, 0.0063], ["Ge", 0.2883, 0.9644, 0.0094], ["Ge", 0.9911, 0.7837, 0.0114], ["Ge", 0.2581, 0.4981, 0.9897], ["Ge", 0.4808, 0.2921, 0.9926], ["Ge", 0.7787, 0.9867, 0.0065], ["Ge", 0.5157, 0.7672, 0.0039], ["Ge", 0.7246, 0.5625, 0.9894], ["O", 0.1146, 0.3526, 0.5488], ["Hf", 0.7932, 0.2686, 0.7125], ["Al", 0.5954, 0.0991, 0.7326], ["O", 0.149, 0.2873, 0.7638], ["Al", 0.1721, 0.6159, 0.5262], ["O", 0.7815, 0.5982, 0.7323], ["O", 0.223, 0.9392, 0.9602], ["O", 0.9677, 0.9128, 0.833], ["Hf", 0.8975, 0.0176, 0.7006], ["O", 0.3001, 0.5207, 0.5375], ["O", 0.7515, 0.8628, 0.8963], ["O", 0.2132, 0.4659, 0.7027], ["O", 0.7154, 0.1526, 0.8895], ["O", 0.8842, 0.3543, 0.8855], ["Al", 0.8571, 0.2018, 0.8813], ["O", 0.5252, 0.6901, 0.5417], ["O", 0.435, 0.8221, 0.7707], ["O", 0.5204, 0.4483, 0.5836], ["Hf", 0.9948, 0.2447, 0.5123], ["O", 0.1095, 0.5307, 0.4856], ["O", 0.8255, 0.0336, 0.574], ["O", 0.023, 0.4235, 0.805], ["Hf", 0.483, 0.247, 0.5807], ["O", 0.2327, 0.0891, 0.674], ["O", 0.6716, 0.5723, 0.6563], ["O", 0.243, 0.8354, 0.713], ["O", 0.9055, 0.9028, 0.9881], ["O", 0.1038, 0.3067, 0.6502], ["Al", 0.2943, 0.7621, 0.7561], ["O", 0.629, 0.2564, 0.6303], ["Al", 0.9056, 0.1436, 0.5995], ["O", 0.4637, 0.4945, 0.6902], ["O", 0.6895, 0.0218, 0.9644], ["O", 0.8114, 0.554, 0.8201], ["O", 0.5516, 0.9468, 0.4972], ["O", 0.3653, 0.915, 0.8524], ["O", 0.6763, 0.6293, 0.8766], ["Hf", 0.7021, 0.0441, 0.5225], ["Hf", 0.577, 0.4236, 0.6439], ["Hf", 0.9837, 0.2497, 0.7894], ["O", 0.5002, 0.1002, 0.6907], ["O", 0.3474, 0.258, 0.7133], ["Al", 0.095, 0.1441, 0.6498], ["O", 0.3428, 0.3794, 0.4626], ["Hf", 0.1071, 0.9608, 0.8009], ["Al", 0.0181, 0.3629, 0.9147], ["O", 0.9247, 0.157, 0.7398], ["Hf", 0.6695, 0.1718, 0.8194], ["O", 0.6652, 0.7305, 0.4829], ["O", 0.5841, 0.3041, 0.844], ["O", 0.0729, 0.6613, 0.5644], ["O", 0.3461, 0.3904, 0.7835], ["O", 0.4834, 0.1472, 0.7776], ["Al", 0.2509, 0.3669, 0.5212], ["O", 0.4451, 0.1133, 0.618], ["Hf", 0.9314, 0.6301, 0.5958], ["Hf", 0.787, 0.7113, 0.6789], ["O", 0.2332, 0.7376, 0.5012], ["O", 0.2219, 0.5254, 0.8383], ["O", 0.5816, 0.0301, 0.8419], ["O", 0.417, 0.8139, 0.458], ["O", 0.6572, 0.967, 0.6303], ["O", 0.9845, 0.3391, 0.9661], ["Hf", 0.8489, 0.5366, 0.8827], ["Al", 0.9002, 0.8476, 0.8758], ["O", 0.2353, 0.7722, 0.8956], ["O", 0.6081, 0.7274, 0.7127], ["Hf", 0.3569, 0.932, 0.9147], ["Al", 0.758, 0.9054, 0.5984], ["O", 0.7216, 0.102, 0.6943], ["O", 0.5987, 0.9665, 0.7595], ["O", 0.3321, 0.2067, 0.8451], ["O", 0.2076, 0.8063, 0.8032], ["Hf", 0.6066, 0.5517, 0.7239], ["O", 0.0693, 0.6966, 0.9752], ["O", 0.0495, 0.5639, 0.741], ["O", 0.7928, 0.5358, 0.9425], ["O", 0.797, 0.6154, 0.5567], ["O", 0.5322, 0.2865, 0.9419], ["O", 0.4208, 0.6761, 0.8474], ["O", 0.2289, 0.5382, 0.936], ["Hf", 0.4457, 0.9827, 0.8], ["Hf", 0.4652, 0.2636, 0.8844], ["Hf", 0.6293, 0.0073, 0.9061], ["O", 0.0193, 0.0768, 0.4914], ["Hf", 0.047, 0.4765, 0.6764], ["O", 0.2073, 0.0561, 0.8969], ["O", 0.399, 0.3225, 0.642], ["Al", 0.303, 0.7709, 0.8458], ["O", 0.0637, 0.1481, 0.5961], ["O", 0.9324, 0.3625, 0.4711], ["O", 0.0916, 0.1361, 0.8255], ["Hf", 0.1775, 0.4728, 0.7725], ["O", 0.5258, 0.499, 0.4953], ["O", 0.3584, 0.2794, 0.5429], ["O", 0.9431, 0.6298, 0.663], ["O", 0.8278, 0.8611, 0.7066], ["O", 0.3921, 0.424, 0.878], ["Al", 0.3424, 0.3959, 0.6876], ["O", 0.0431, 0.9922, 0.6653], ["O", 0.9036, 0.1624, 0.6554], ["O", 0.9971, 0.4697, 0.6135], ["O", 0.4584, 0.0768, 0.9137], ["O", 0.9098, 0.2743, 0.5691], ["Hf", 0.088, 0.6886, 0.915], ["O", 0.5719, 0.5465, 0.7885], ["Al", 0.1651, 0.958, 0.6993], ["O", 0.92, 0.3985, 0.7047], ["O", 0.3467, 0.3699, 0.9834], ["O", 0.6226, 0.6913, 0.966], ["Al", 0.6746, 0.6326, 0.8202], ["O", 0.4121, 0.8746, 0.9836], ["Hf", 0.0723, 0.0227, 0.9356], ["O", 0.8454, 0.9042, 0.469], ["O", 0.1566, 0.3173, 0.8922], ["O", 0.5997, 0.1492, 0.5494], ["Al", 0.5189, 0.7926, 0.4979], ["O", 0.7017, 0.8612, 0.5496], ["O", 0.0269, 0.5167, 0.9033], ["Al", 0.0467, 0.326, 0.5968], ["O", 0.8508, 0.1746, 0.8274], ["O", 0.6702, 0.77, 0.8007], ["Al", 0.6902, 0.708, 0.5391], ["O", 0.6401, 0.1099, 0.4596], ["O", 0.1701, 0.2628, 0.4848], ["Al", 0.1908, 0.1804, 0.8649], ["Al", 0.5933, 0.8145, 0.7573], ["O", 0.0988, 0.1172, 0.9888], ["O", 0.0129, 0.867, 0.9153], ["O", 0.6851, 0.2009, 0.7594], ["Al", 0.3743, 0.1642, 0.6665], ["O", 0.8334, 0.3451, 0.7716], ["O", 0.2785, 0.039, 0.7823], ["Hf", 0.3162, 0.2188, 0.7727], ["Hf", 0.4076, 0.5272, 0.8188], ["Al", 0.6428, 0.7478, 0.9094], ["O", 0.6613, 0.3856, 0.7035], ["O", 0.3095, 0.6106, 0.7692], ["Al", 0.2401, 0.4549, 0.887], ["O", 0.811, 0.1825, 0.4983], ["O", 0.5258, 0.8498, 0.9123], ["O", 0.9306, 0.695, 0.8796], ["O", 0.8288, 0.7805, 0.6196], ["Hf", 0.8973, 0.5048, 0.7654], ["Al", 0.5991, 0.0983, 0.6464], ["O", 0.0577, 0.9707, 0.743], ["O", 0.972, 0.1428, 0.9096], ["Al", 0.4599, 0.5376, 0.5428]]}, "structure_after_r2scan": {"lattice_angstrom": [[11.361, 0.0, 0.0], [0.0, 11.361, 0.0], [0.0, 0.0, 32.019]], "sites_fractional": [["Ge", 0.9722, 0.9853, 0.4464], ["Ge", 0.2497, 0.2675, 0.4346], ["Ge", 0.0068, 0.477, 0.4449], ["Ge", 0.2717, 0.752, 0.4468], ["Ge", 0.5224, 0.999, 0.4415], ["Ge", 0.7497, 0.2169, 0.4442], ["Ge", 0.472, 0.4624, 0.4444], ["Ge", 0.7624, 0.7795, 0.4407], ["Ge", 0.1198, 0.3776, 0.3907], ["Ge", 0.3728, 0.1162, 0.4027], ["Ge", 0.1257, 0.871, 0.4064], ["Ge", 0.3709, 0.612, 0.4004], ["Ge", 0.6275, 0.3651, 0.4043], ["Ge", 0.8784, 0.1171, 0.3956], ["Ge", 0.6252, 0.8724, 0.3928], ["Ge", 0.8798, 0.622, 0.4061], ["Ge", 0.9964, 0.2458, 0.352], ["Ge", 0.2449, 0.9956, 0.3571], ["Ge", 0.002, 0.7476, 0.3582], ["Ge", 0.2507, 0.5009, 0.3518], ["Ge", 0.5006, 0.245, 0.357], ["Ge", 0.7498, 0.0, 0.3517], ["Ge", 0.4938, 0.7416, 0.3547], ["Ge", 0.7497, 0.4996, 0.3587], ["Ge", 0.125, 0.125, 0.3105], ["Ge", 0.375, 0.375, 0.3105], ["Ge", 0.125, 0.625, 0.3105], ["Ge", 0.375, 0.875, 0.3105], ["Ge", 0.625, 0.125, 0.3105], ["Ge", 0.875, 0.375, 0.3105], ["Ge", 0.625, 0.625, 0.3105], ["Ge", 0.875, 0.875, 0.3105], ["Ge", 0.0, 0.0, 0.2661], ["Ge", 0.25, 0.25, 0.2661], ["Ge", 0.0, 0.5, 0.2661], ["Ge", 0.25, 0.75, 0.2661], ["Ge", 0.5, 0.0, 0.2661], ["Ge", 0.75, 0.25, 0.2661], ["Ge", 0.5, 0.5, 0.2661], ["Ge", 0.75, 0.75, 0.2661], ["Ge", 0.125, 0.375, 0.2218], ["Ge", 0.375, 0.125, 0.2218], ["Ge", 0.125, 0.875, 0.2218], ["Ge", 0.375, 0.625, 0.2218], ["Ge", 0.625, 0.375, 0.2218], ["Ge", 0.875, 0.125, 0.2218], ["Ge", 0.625, 0.875, 0.2218], ["Ge", 0.875, 0.625, 0.2218], ["Ge", 0.0, 0.25, 0.1774], ["Ge", 0.25, 0.0, 0.1774], ["Ge", 0.0, 0.75, 0.1774], ["Ge", 0.25, 0.5, 0.1774], ["Ge", 0.5, 0.25, 0.1774], ["Ge", 0.75, 0.0, 0.1774], ["Ge", 0.5, 0.75, 0.1774], ["Ge", 0.75, 0.5, 0.1774], ["Ge", 0.125, 0.125, 0.1331], ["Ge", 0.375, 0.375, 0.1331], ["Ge", 0.125, 0.625, 0.1331], ["Ge", 0.375, 0.875, 0.1331], ["Ge", 0.625, 0.125, 0.1331], ["Ge", 0.875, 0.375, 0.1331], ["Ge", 0.625, 0.625, 0.1331], ["Ge", 0.875, 0.875, 0.1331], ["Ge", 0.9946, 0.0093, 0.0905], ["Ge", 0.2536, 0.2521, 0.0866], ["Ge", 0.9956, 0.5028, 0.0866], ["Ge", 0.2541, 0.7427, 0.0894], ["Ge", 0.5001, 0.0058, 0.0876], ["Ge", 0.7406, 0.262, 0.0861], ["Ge", 0.4959, 0.5041, 0.086], ["Ge", 0.7482, 0.7493, 0.0919], ["Ge", 0.1299, 0.3851, 0.0434], ["Ge", 0.3838, 0.1323, 0.0385], ["Ge", 0.1284, 0.8783, 0.0534], ["Ge", 0.372, 0.6247, 0.0378], ["Ge", 0.6196, 0.396, 0.0355], ["Ge", 0.8706, 0.1372, 0.0454], ["Ge", 0.6357, 0.879, 0.0488], ["Ge", 0.8632, 0.6349, 0.0435], ["Ge", 0.0194, 0.2401, 0.0054], ["Ge", 0.2804, 0.9602, 0.0084], ["Ge", 0.9853, 0.7818, 0.0104], ["Ge", 0.2533, 0.4897, 0.9889], ["Ge", 0.4754, 0.2883, 0.9914], ["Ge", 0.7753, 0.9841, 0.0045], ["Ge", 0.5096, 0.7648, 0.0036], ["Ge", 0.7194, 0.561, 0.9889], ["O", 0.1096, 0.344, 0.5466], ["Hf", 0.7806, 0.2626, 0.7117], ["Al", 0.585, 0.0911, 0.7315], ["O", 0.1382, 0.2776, 0.762], ["Al", 0.1676, 0.6099, 0.5231], ["O", 0.7715, 0.5869, 0.7293], ["O", 0.2124, 0.9311, 0.9598], ["O", 0.957, 0.9016, 0.83], ["Hf", 0.8895, 0.0097, 0.6977], ["O", 0.2954, 0.5135, 0.5339], ["O", 0.7408, 0.8537, 0.8941], ["O", 0.2028, 0.4543, 0.7008], ["O", 0.703, 0.1451, 0.8876], ["O", 0.8719, 0.3469, 0.8848], ["Al", 0.8452, 0.1942, 0.8801], ["O", 0.5198, 0.6821, 0.5383], ["O", 0.4241, 0.8134, 0.7694], ["O", 0.513, 0.4397, 0.5812], ["Hf", 0.9919, 0.2389, 0.5088], ["O", 0.1052, 0.5257, 0.4823], ["O", 0.8235, 0.0199, 0.5692], ["O", 0.0121, 0.4142, 0.8033], ["Hf", 0.4792, 0.2379, 0.5786], ["O", 0.2256, 0.0788, 0.6717], ["O", 0.6594, 0.5659, 0.654], ["O", 0.2321, 0.8239, 0.7115], ["O", 0.907, 0.9053, 0.986], ["O", 0.093, 0.2949, 0.6477], ["Al", 0.284, 0.7521, 0.755], ["O", 0.6198, 0.2498, 0.6281], ["Al", 0.9031, 0.1292, 0.5951], ["O", 0.4527, 0.4864, 0.6888], ["O", 0.6879, 0.0152, 0.9617], ["O", 0.7998, 0.5465, 0.8187], ["O", 0.549, 0.9438, 0.4943], ["O", 0.3544, 0.9066, 0.8512], ["O", 0.6643, 0.6203, 0.8756], ["Hf", 0.6988, 0.0385, 0.5192], ["Hf", 0.5661, 0.4169, 0.6423], ["Hf", 0.9725, 0.2412, 0.7872], ["O", 0.492, 0.0922, 0.6889], ["O", 0.3381, 0.248, 0.7118], ["Al", 0.0879, 0.1315, 0.6468], ["O", 0.3443, 0.3755, 0.4586], ["Hf", 0.0972, 0.9518, 0.7988], ["Al", 0.0065, 0.3552, 0.9135], ["O", 0.9135, 0.1492, 0.7374], ["Hf", 0.6569, 0.1644, 0.8183], ["O", 0.6614, 0.7245, 0.4799], ["O", 0.5675, 0.2957, 0.8422], ["O", 0.067, 0.6524, 0.5613], ["O", 0.3347, 0.381, 0.7826], ["O", 0.4732, 0.138, 0.7762], ["Al", 0.2464, 0.3595, 0.52], ["O", 0.4391, 0.1056, 0.6158], ["Hf", 0.926, 0.6211, 0.593], ["Hf", 0.7774, 0.701, 0.6761], ["O", 0.2277, 0.732, 0.4978], ["O", 0.2102, 0.5179, 0.8372], ["O", 0.5712, 0.0214, 0.8405], ["O", 0.4157, 0.8119, 0.4557], ["O", 0.6544, 0.965, 0.6267], ["O", 0.9754, 0.3318, 0.965], ["Hf", 0.8386, 0.5294, 0.8811], ["Al", 0.8901, 0.8387, 0.8735], ["O", 0.2256, 0.764, 0.8945], ["O", 0.5979, 0.7191, 0.7113], ["Hf", 0.3453, 0.9243, 0.9136], ["Al", 0.7504, 0.8963, 0.5952], ["O", 0.7113, 0.0969, 0.6924], ["O", 0.5878, 0.9578, 0.7577], ["O", 0.32, 0.1963, 0.8442], ["O", 0.1976, 0.7974, 0.8018], ["Hf", 0.5948, 0.5447, 0.7228], ["O", 0.0569, 0.6932, 0.9732], ["O", 0.039, 0.5543, 0.7388], ["O", 0.7862, 0.5341, 0.9417], ["O", 0.7943, 0.6062, 0.5527], ["O", 0.5262, 0.2775, 0.9406], ["O", 0.4102, 0.6674, 0.8458], ["O", 0.2181, 0.5303, 0.9358], ["Hf", 0.4348, 0.9737, 0.7988], ["Hf", 0.4519, 0.2553, 0.8837], ["Hf", 0.6183, 0.9989, 0.9045], ["O", 0.0191, 0.0718, 0.488], ["Hf", 0.0369, 0.4657, 0.6741], ["O", 0.1931, 0.0467, 0.896], ["O", 0.3893, 0.3137, 0.6404], ["Al", 0.2927, 0.7626, 0.8447], ["O", 0.0609, 0.1364, 0.5929], ["O", 0.9292, 0.3548, 0.4665], ["O", 0.0805, 0.1267, 0.8236], ["Hf", 0.1664, 0.4636, 0.7709], ["O", 0.5249, 0.4905, 0.4936], ["O", 0.3552, 0.272, 0.5402], ["O", 0.9331, 0.6191, 0.6601], ["O", 0.8193, 0.8529, 0.7026], ["O", 0.3777, 0.415, 0.8773], ["Al", 0.333, 0.386, 0.6861], ["O", 0.0371, 0.9797, 0.6631], ["O", 0.8969, 0.1436, 0.6506], ["O", 0.9888, 0.4598, 0.6105], ["O", 0.4476, 0.0685, 0.9124], ["O", 0.9058, 0.2622, 0.5657], ["Hf", 0.0773, 0.6816, 0.9134], ["O", 0.561, 0.5374, 0.7875], ["Al", 0.1572, 0.9483, 0.6977], ["O", 0.9101, 0.3881, 0.7023], ["O", 0.3404, 0.3625, 0.98], ["O", 0.616, 0.6877, 0.9656], ["Al", 0.6624, 0.6243, 0.8192], ["O", 0.4058, 0.8726, 0.983], ["Hf", 0.0587, 0.0143, 0.9355], ["O", 0.8423, 0.9009, 0.4656], ["O", 0.144, 0.3085, 0.8906], ["O", 0.5971, 0.1451, 0.5458], ["Al", 0.5168, 0.7895, 0.4962], ["O", 0.6928, 0.8514, 0.5465], ["O", 0.0182, 0.5083, 0.9014], ["Al", 0.0395, 0.3159, 0.5944], ["O", 0.8394, 0.17, 0.826], ["O", 0.6594, 0.7606, 0.7989], ["Al", 0.6848, 0.6977, 0.5365], ["O", 0.6385, 0.1038, 0.4556], ["O", 0.1679, 0.2611, 0.4814], ["Al", 0.1782, 0.1706, 0.8637], ["Al", 0.5823, 0.8059, 0.7558], ["O", 0.0943, 0.1143, 0.9867], ["O", 0.0035, 0.859, 0.9125], ["O", 0.6745, 0.193, 0.7584], ["Al", 0.3666, 0.1552, 0.6644], ["O", 0.8228, 0.3385, 0.7697], ["O", 0.268, 0.0296, 0.7807], ["Hf", 0.3055, 0.2104, 0.7712], ["Hf", 0.3963, 0.517, 0.8183], ["Al", 0.6322, 0.7398, 0.9083], ["O", 0.6509, 0.3797, 0.7013], ["O", 0.2992, 0.6006, 0.7681], ["Al", 0.2255, 0.4476, 0.8861], ["O", 0.8082, 0.1772, 0.4944], ["O", 0.5151, 0.8414, 0.9113], ["O", 0.9212, 0.6863, 0.8773], ["O", 0.818, 0.7694, 0.6162], ["Hf", 0.8869, 0.4982, 0.764], ["Al", 0.5947, 0.0926, 0.6455], ["O", 0.049, 0.9641, 0.741], ["O", 0.9596, 0.1334, 0.9084], ["Al", 0.4553, 0.5301, 0.5404]]}, "definitions": "The barrier for holes is the channel's valence edge less the insulator's, and that for electrons is the insulator's conduction edge less the channel's. By our own rule, the glass's valence edge passes over one filled level for every 20 anions, which in oxides usually puts it 0.2 to 0.7 eV under the highest, and with nitrogen can put it further. Its conduction edge passes over up to as many empty levels that are spread over fewer than ten atoms.", "run_times": ["r²SCAN and HSE06 on the channel's crystal in our DFT code (8 atoms): 44 s on 16 vCPUs (Intel Xeon).", "melt, quench and vibrations of the glass with PET-MAD, 6 runs (110 atoms): 1,183 to 3,055 s each on 4 vCPUs (AMD EPYC, Intel Xeon).", "r²SCAN relaxation of the glass in our DFT code, 6 runs (110 atoms): 103 to 421 s each on 16 vCPUs (AMD EPYC, Intel Xeon).", "levels of the glass in our DFT code, once with HSE06 and twice with dielectric-dependent PBE0, 6 runs (110 atoms): 289 to 497 s each on 16 vCPUs (AMD EPYC).", "melt and quench of the insulator on the channel with PET-MAD, 10 runs (236 atoms): 533 to 1,463 s each on 16 vCPUs (AMD EPYC, Intel Xeon).", "r²SCAN relaxation of the stack in our DFT code, 10 runs (236 atoms): 237 to 532 s each on 16 vCPUs (AMD EPYC, Intel Xeon)."]}